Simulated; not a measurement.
{"material": "amorphous La₀.₅Ta₀.₅O₁.₇₁N₀.₁₉ on InGaAs₂", "family": "amorphous insulators on silicon, germanium and other cubic channels", "design": {"channel": "InGaAs2", "host": "Ta", "guest": "La", "share": 0.5, "nitrogen": 0.1}, "what": "one periodic stack of amorphous La₀.₅Ta₀.₅O₁.₇₁N₀.₁₉ and InGaAs₂(001), with two interfaces", "formula": "Ga24In24La23Ta23As40N10O89", "method": "A stack is periodic, with two abrupt interfaces on InGaAs₂(001), and has no native oxide, interlayer, hydrogen or fixed charge. Both of the channel's faces end in Ga and In. The insulator has just enough extra anions to take the electrons of the faces' cut bonds. The channel is an unstrained, ordered cell of eight atoms, and not a random alloy. The insulator was melted and quenched between the faces by the learned potential PET-MAD, with every mass set to 25 u, under restraints that keep the channel whole, its back bonds free of anions, the anions apart and the film unpolarised. Then r²SCAN relaxed it for up to about eight steps at one k-point, with the channel's inner planes held, and lined up the two sides by the potentials at their atoms. The insulator's edges are medians over 6 cells of the glass alone, which PET-MAD quenched and r²SCAN relaxed. They are from PBE0 with 1/ε∞ of exact exchange, in one snapshot of PET-MAD's zero-point and 300 K vibrations. The channel's edges are HSE06's at r²SCAN's lattice, with the valence edge raised as spin–orbit coupling raises r²SCAN's. The code is our DFT code, but for the channel's lattice and spin–orbit shift and the glass's ε∞, which are VASP's.", "check_against_measurements": {"summary": "This method failed its check, against internal photoemission from one group on 12 channels and photoemission from seven groups on silicon. Between channels, a change in the insulator's conduction edge over the channel's valence edge was 0.68 eV off (root mean square), where 0.5 was allowed and predicting no change gives 0.70. A change of insulator was 0.69 eV off for electrons, against 0.64, and 0.87 for holes, against 0.92. Without silica, both were about twice as far off as predicting no change. Against internal photoemission, the conduction edges of insulators other than silica lay 0.5 eV too low on silicon, on average, and 0.5 eV too high on germanium. Barriers for holes were 0.7 eV too high on average, and Al₂O₃'s and HfO₂'s on silicon 0.9 to 2.3 eV too high. Nine of the alloy channels weren't compared, SiGe among them. The channel's gap, which the barrier for electrons subtracts, is unchecked, as are the density, the permittivity and the bonds.", "properties": {}}, "caveats": ["The potential feels no long-range field, and it sets where the ions near the interface end up, and so the interface's dipole. Melting eight pairs again in r²SCAN moved their mean barriers by up to 0.7 eV, and the standard errors leave that out.", "A stack has a gap if r²SCAN gives it over 0.3 eV at its one k-point. The others are averaged in, and the mean is unsound if they are the majority.", "By our own rule, a cell is partly crystallised if its cations' strongest Bragg peak is over half a perfect crystal's. Glassy ones have 0.15 to 0.4 of it, and some lie between.", "The hybrid's gaps of these glasses can miss those of real films by about 2 eV either way. Silica's is 9.9 eV against a measured 8.9 (Afanas'ev and Stesmans, 2000)."], "this_stack": {"electron_barrier_ev": 2.219, "hole_barrier_ev": 2.192, "r2scan_gap_at_one_k_point_ev": 1.548}, "mean_of_all_stacks": {"electron_barrier_ev": 2.532, "hole_barrier_ev": 1.879, "percent_with_a_gap": 100.0}, "partly_crystallised": false, "strongest_bragg_peak_of_the_cations": 0.182, "mean_atom_of_the_channel_faces": {"bonds_to_insulator_anions": 2.125, "bonds_to_insulator_cations": 0.062, "bonds_along_the_face": 0.0, "share_with_under_four_bonds": 0.062}, "largest_force_left_ev_angstrom": 0.501, "quench_ps": 13.8, "structure_from_learned_potential": {"lattice_angstrom": [[11.782, 0.0, 0.0], [0.0, 11.782, 0.0], [0.0, 0.0, 34.236]], "sites_fractional": [["Ga", 0.0139, 0.0149, 0.4329], ["In", 0.2314, 0.2382, 0.4279], ["Ga", 0.0167, 0.4851, 0.4213], ["In", 0.2213, 0.7141, 0.4337], ["Ga", 0.5079, 0.9991, 0.438], ["In", 0.7916, 0.2891, 0.4449], ["Ga", 0.5438, 0.5126, 0.4205], ["In", 0.7487, 0.7507, 0.4212], ["As", 0.1235, 0.3661, 0.3783], ["As", 0.3909, 0.1232, 0.3933], ["As", 0.119, 0.8726, 0.3916], ["As", 0.3864, 0.6233, 0.3889], ["As", 0.6374, 0.3593, 0.388], ["As", 0.8782, 0.1289, 0.3923], ["As", 0.6056, 0.8799, 0.3862], ["As", 0.8962, 0.625, 0.3857], ["Ga", 0.9926, 0.2415, 0.3431], ["In", 0.2541, 0.0002, 0.3464], ["Ga", 0.0043, 0.7534, 0.3438], ["In", 0.2574, 0.5056, 0.342], ["Ga", 0.5034, 0.248, 0.3459], ["In", 0.7492, 0.0032, 0.3455], ["Ga", 0.498, 0.7499, 0.3438], ["In", 0.7536, 0.5013, 0.344], ["As", 0.1151, 0.125, 0.3011], ["As", 0.385, 0.375, 0.3011], ["As", 0.1151, 0.625, 0.3011], ["As", 0.385, 0.875, 0.3011], ["As", 0.6151, 0.125, 0.3011], ["As", 0.885, 0.375, 0.3011], ["As", 0.6151, 0.625, 0.3011], ["As", 0.885, 0.875, 0.3011], ["Ga", 0.0, 0.0, 0.2581], ["In", 0.25, 0.25, 0.2581], ["Ga", 0.0, 0.5, 0.2581], ["In", 0.25, 0.75, 0.2581], ["Ga", 0.5, 0.0, 0.2581], ["In", 0.75, 0.25, 0.2581], ["Ga", 0.5, 0.5, 0.2581], ["In", 0.75, 0.75, 0.2581], ["As", 0.1151, 0.375, 0.2151], ["As", 0.385, 0.125, 0.2151], ["As", 0.1151, 0.875, 0.2151], ["As", 0.385, 0.625, 0.2151], ["As", 0.6151, 0.375, 0.2151], ["As", 0.885, 0.125, 0.2151], ["As", 0.6151, 0.875, 0.2151], ["As", 0.885, 0.625, 0.2151], ["Ga", 0.0, 0.25, 0.1721], ["In", 0.25, 0.0, 0.1721], ["Ga", 0.0, 0.75, 0.1721], ["In", 0.25, 0.5, 0.1721], ["Ga", 0.5, 0.25, 0.1721], ["In", 0.75, 0.0, 0.1721], ["Ga", 0.5, 0.75, 0.1721], ["In", 0.75, 0.5, 0.1721], ["As", 0.1151, 0.125, 0.129], ["As", 0.385, 0.375, 0.129], ["As", 0.1151, 0.625, 0.129], ["As", 0.385, 0.875, 0.129], ["As", 0.6151, 0.125, 0.129], ["As", 0.885, 0.375, 0.129], ["As", 0.6151, 0.625, 0.129], ["As", 0.885, 0.875, 0.129], ["Ga", 0.9993, 0.9998, 0.0871], ["In", 0.2506, 0.2521, 0.0844], ["Ga", 0.0017, 0.4985, 0.0875], ["In", 0.2537, 0.7522, 0.0837], ["Ga", 0.4998, 0.9973, 0.0856], ["In", 0.7531, 0.243, 0.0871], ["Ga", 0.4938, 0.5072, 0.0871], ["In", 0.7521, 0.7464, 0.0856], ["As", 0.1064, 0.3766, 0.0414], ["As", 0.3856, 0.1224, 0.0405], ["As", 0.122, 0.8895, 0.0428], ["As", 0.3839, 0.6217, 0.0372], ["As", 0.6184, 0.3854, 0.0488], ["As", 0.8722, 0.1045, 0.0448], ["As", 0.6187, 0.8731, 0.0433], ["As", 0.8984, 0.6278, 0.042], ["Ga", 0.9801, 0.2379, 0.0044], ["In", 0.2135, 0.0509, 0.9969], ["Ga", 0.011, 0.7672, 0.9989], ["In", 0.2032, 0.5363, 0.9988], ["Ga", 0.5033, 0.2644, 0.0077], ["In", 0.7708, 0.9496, 0.9933], ["Ga", 0.5153, 0.748, 0.9986], ["In", 0.7959, 0.4567, 0.0118], ["O", 0.4753, 0.9929, 0.5934], ["La", 0.5993, 0.8314, 0.5906], ["Ta", 0.34, 0.35, 0.9304], ["Ta", 0.3766, 0.8113, 0.5115], ["O", 0.8055, 0.5395, 0.7955], ["O", 0.8691, 0.56, 0.5255], ["O", 0.4811, 0.5147, 0.8343], ["La", 0.0716, 0.7569, 0.6303], ["La", 0.9837, 0.9943, 0.9284], ["O", 0.56, 0.7107, 0.6444], ["O", 0.5131, 0.288, 0.6828], ["O", 0.8438, 0.244, 0.8165], ["O", 0.52, 0.0391, 0.7168], ["N", 0.7557, 0.0741, 0.6473], ["La", 0.7281, 0.929, 0.8304], ["Ta", 0.5743, 0.3586, 0.727], ["La", 0.3681, 0.3319, 0.8137], ["O", 0.7404, 0.0323, 0.7603], ["O", 0.6107, 0.2261, 0.9705], ["La", 0.1674, 0.2486, 0.5911], ["O", 0.6363, 0.9544, 0.9493], ["N", 0.2836, 0.6945, 0.4917], ["Ta", 0.1416, 0.5488, 0.7742], ["O", 0.7437, 0.7904, 0.48], ["O", 0.4194, 0.6841, 0.7094], ["O", 0.392, 0.3445, 0.9827], ["O", 0.1744, 0.3393, 0.4781], ["O", 0.211, 0.976, 0.9401], ["Ta", 0.527, 0.5523, 0.8845], ["Ta", 0.7536, 0.2338, 0.9478], ["O", 0.743, 0.2904, 0.8982], ["Ta", 0.4054, 0.9453, 0.8322], ["O", 0.8803, 0.1985, 0.4939], ["La", 0.5518, 0.1747, 0.6177], ["O", 0.6786, 0.2487, 0.7488], ["Ta", 0.1496, 0.4704, 0.6731], ["La", 0.2679, 0.7745, 0.9228], ["O", 0.2236, 0.4552, 0.9424], ["O", 0.0491, 0.1505, 0.6444], ["O", 0.683, 0.5606, 0.8854], ["O", 0.5102, 0.7484, 0.531], ["N", 0.3815, 0.2891, 0.5997], ["O", 0.895, 0.1527, 0.5918], ["O", 0.8208, 0.0909, 0.9498], ["La", 0.8121, 0.3135, 0.5575], ["O", 0.249, 0.4581, 0.5574], ["O", 0.6243, 0.7177, 0.9579], ["Ta", 0.5671, 0.8411, 0.9229], ["O", 0.949, 0.3848, 0.4576], ["O", 0.6574, 0.6072, 0.4365], ["O", 0.7631, 0.301, 0.6283], ["Ta", 0.9617, 0.1729, 0.8441], ["O", 0.0352, 0.4369, 0.6395], ["La", 0.8709, 0.1959, 0.7504], ["O", 0.1808, 0.6711, 0.8724], ["La", 0.7952, 0.9035, 0.6948], ["O", 0.1267, 0.6822, 0.9722], ["O", 0.6254, 0.0626, 0.4629], ["Ta", 0.3871, 0.4405, 0.5865], ["O", 0.2663, 0.635, 0.7697], ["O", 0.2049, 0.6145, 0.6597], ["La", 0.0857, 0.8033, 0.8366], ["N", 0.5051, 0.4655, 0.5481], ["O", 0.1042, 0.1123, 0.8791], ["O", 0.1164, 0.572, 0.4514], ["La", 0.3472, 0.192, 0.7045], ["O", 0.4586, 0.6872, 0.8983], ["O", 0.3598, 0.079, 0.6501], ["O", 0.0948, 0.1438, 0.4517], ["O", 0.4296, 0.8255, 0.9602], ["O", 0.0312, 0.6387, 0.7956], ["O", 0.8782, 0.8066, 0.8123], ["Ta", 0.8118, 0.6908, 0.7804], ["O", 0.6992, 0.3628, 0.4941], ["O", 0.0719, 0.1412, 0.9757], ["O", 0.692, 0.8166, 0.8853], ["N", 0.721, 0.9814, 0.5606], ["O", 0.8362, 0.7196, 0.728], ["O", 0.807, 0.4874, 0.5945], ["La", 0.7717, 0.9812, 0.4938], ["O", 0.47, 0.4453, 0.7564], ["N", 0.8609, 0.3253, 0.9777], ["O", 0.7713, 0.8612, 0.6289], ["O", 0.6651, 0.7464, 0.7879], ["La", 0.4727, 0.6509, 0.7745], ["O", 0.6703, 0.4664, 0.7072], ["O", 0.9866, 0.8774, 0.6765], ["O", 0.5071, 0.4818, 0.4722], ["Ta", 0.8665, 0.1896, 0.6487], ["O", 0.3081, 0.1889, 0.9291], ["O", 0.4755, 0.9229, 0.8833], ["N", 0.5373, 0.0132, 0.8064], ["La", 0.8175, 0.4277, 0.854], ["O", 0.4793, 0.4278, 0.9152], ["Ta", 0.036, 0.2535, 0.494], ["Ta", 0.5496, 0.3376, 0.5166], ["La", 0.118, 0.4846, 0.8799], ["La", 0.1006, 0.9618, 0.536], ["O", 0.1708, 0.9368, 0.6411], ["La", 0.8242, 0.4746, 0.6635], ["Ta", 0.1762, 0.0872, 0.774], ["O", 0.4154, 0.2874, 0.4959], ["O", 0.2503, 0.2252, 0.7708], ["Ta", 0.8627, 0.6292, 0.5789], ["O", 0.0919, 0.4825, 0.7253], ["O", 0.878, 0.0541, 0.8663], ["O", 0.4746, 0.224, 0.7624], ["O", 0.9963, 0.317, 0.8668], ["N", 0.1684, 0.0553, 0.7194], ["O", 0.2936, 0.361, 0.8758], ["O", 0.0969, 0.1555, 0.532], ["La", 0.6651, 0.617, 0.5038], ["O", 0.9229, 0.0725, 0.6992], ["O", 0.4146, 0.7988, 0.8151], ["Ta", 0.5844, 0.096, 0.7603], ["O", 0.8847, 0.2991, 0.692], ["O", 0.3462, 0.1159, 0.8517], ["O", 0.9724, 0.9159, 0.5832], ["O", 0.933, 0.5536, 0.8876], ["O", 0.4033, 0.5346, 0.632], ["O", 0.7359, 0.7099, 0.5637], ["O", 0.2433, 0.3469, 0.67], ["O", 0.2542, 0.9182, 0.8705], ["Ta", 0.3244, 0.9727, 0.6119], ["Ta", 0.4131, 0.6809, 0.6563], ["N", 0.03, 0.112, 0.7965], ["O", 0.2644, 0.9726, 0.7963], ["Ta", 0.0716, 0.0188, 0.6765], ["O", 0.4102, 0.9147, 0.471], ["O", 0.2306, 0.0675, 0.5818], ["O", 0.9786, 0.9546, 0.481], ["O", 0.9872, 0.8276, 0.8903], ["O", 0.3501, 0.8085, 0.6289], ["Ta", 0.8291, 0.9872, 0.5989], ["La", 0.0594, 0.541, 0.5176], ["Ta", 0.2496, 0.0741, 0.8932], ["N", 0.8998, 0.842, 0.9685], ["La", 0.8396, 0.7068, 0.9151], ["O", 0.9002, 0.6547, 0.6335], ["O", 0.6134, 0.2439, 0.5565], ["O", 0.1831, 0.4393, 0.8099], ["La", 0.3247, 0.476, 0.4894], ["O", 0.0145, 0.3552, 0.5391], ["O", 0.0223, 0.6709, 0.5679], ["O", 0.2884, 0.875, 0.5523]]}, "structure_after_r2scan": {"lattice_angstrom": [[11.782, 0.0, 0.0], [0.0, 11.782, 0.0], [0.0, 0.0, 34.236]], "sites_fractional": [["Ga", 0.0174, 0.0356, 0.4292], ["In", 0.262, 0.2475, 0.4425], ["Ga", 0.0278, 0.4913, 0.4234], ["In", 0.2192, 0.7327, 0.4295], ["Ga", 0.5236, 0.0296, 0.4337], ["In", 0.7472, 0.2586, 0.4458], ["Ga", 0.5271, 0.5131, 0.4189], ["In", 0.7437, 0.7363, 0.4221], ["As", 0.1393, 0.3624, 0.3848], ["As", 0.3901, 0.1342, 0.3918], ["As", 0.1137, 0.8844, 0.3885], ["As", 0.3814, 0.6321, 0.3862], ["As", 0.6298, 0.363, 0.3871], ["As", 0.8799, 0.1437, 0.3902], ["As", 0.6141, 0.8831, 0.3875], ["As", 0.8991, 0.6229, 0.3862], ["Ga", 0.0033, 0.2518, 0.3444], ["In", 0.2576, 0.0051, 0.3459], ["Ga", 0.0028, 0.7542, 0.3434], ["In", 0.2546, 0.503, 0.3427], ["Ga", 0.5029, 0.2519, 0.3445], ["In", 0.7552, 0.0069, 0.3457], ["Ga", 0.5012, 0.7549, 0.344], ["In", 0.7543, 0.5006, 0.3444], ["As", 0.1151, 0.125, 0.3011], ["As", 0.385, 0.375, 0.3011], ["As", 0.1151, 0.625, 0.3011], ["As", 0.385, 0.875, 0.3011], ["As", 0.6151, 0.125, 0.3011], ["As", 0.885, 0.375, 0.3011], ["As", 0.6151, 0.625, 0.3011], ["As", 0.885, 0.875, 0.3011], ["Ga", 0.0, 0.0, 0.2581], ["In", 0.25, 0.25, 0.2581], ["Ga", 0.0, 0.5, 0.2581], ["In", 0.25, 0.75, 0.2581], ["Ga", 0.5, 0.0, 0.2581], ["In", 0.75, 0.25, 0.2581], ["Ga", 0.5, 0.5, 0.2581], ["In", 0.75, 0.75, 0.2581], ["As", 0.1151, 0.375, 0.2151], ["As", 0.385, 0.125, 0.2151], ["As", 0.1151, 0.875, 0.2151], ["As", 0.385, 0.625, 0.2151], ["As", 0.6151, 0.375, 0.2151], ["As", 0.885, 0.125, 0.2151], ["As", 0.6151, 0.875, 0.2151], ["As", 0.885, 0.625, 0.2151], ["Ga", 0.0, 0.25, 0.1721], ["In", 0.25, 0.0, 0.1721], ["Ga", 0.0, 0.75, 0.1721], ["In", 0.25, 0.5, 0.1721], ["Ga", 0.5, 0.25, 0.1721], ["In", 0.75, 0.0, 0.1721], ["Ga", 0.5, 0.75, 0.1721], ["In", 0.75, 0.5, 0.1721], ["As", 0.1151, 0.125, 0.129], ["As", 0.385, 0.375, 0.129], ["As", 0.1151, 0.625, 0.129], ["As", 0.385, 0.875, 0.129], ["As", 0.6151, 0.125, 0.129], ["As", 0.885, 0.375, 0.129], ["As", 0.6151, 0.625, 0.129], ["As", 0.885, 0.875, 0.129], ["Ga", 0.9966, 0.0016, 0.0866], ["In", 0.249, 0.2529, 0.0844], ["Ga", 0.0001, 0.4995, 0.0871], ["In", 0.2501, 0.754, 0.0834], ["Ga", 0.4988, 0.9989, 0.0856], ["In", 0.7507, 0.2453, 0.0865], ["Ga", 0.4919, 0.5084, 0.0866], ["In", 0.7473, 0.7504, 0.0853], ["As", 0.1011, 0.373, 0.0416], ["As", 0.382, 0.1224, 0.0407], ["As", 0.1159, 0.8879, 0.0422], ["As", 0.3741, 0.619, 0.0373], ["As", 0.6141, 0.3865, 0.0478], ["As", 0.8641, 0.1008, 0.0446], ["As", 0.6111, 0.874, 0.0426], ["As", 0.8923, 0.6274, 0.0428], ["Ga", 0.9721, 0.2364, 0.0049], ["In", 0.2095, 0.0515, 0.9974], ["Ga", 0.0009, 0.7622, 0.9988], ["In", 0.1969, 0.528, 0.9976], ["Ga", 0.4958, 0.2665, 0.0072], ["In", 0.7624, 0.9399, 0.9902], ["Ga", 0.4982, 0.749, 0.9993], ["In", 0.788, 0.4608, 0.0091], ["O", 0.4713, 0.0196, 0.5915], ["La", 0.6069, 0.863, 0.589], ["Ta", 0.336, 0.3487, 0.9289], ["Ta", 0.3924, 0.8438, 0.5084], ["O", 0.8105, 0.5309, 0.7962], ["O", 0.8255, 0.5397, 0.5341], ["O", 0.4702, 0.5124, 0.8326], ["La", 0.0667, 0.7423, 0.6244], ["La", 0.986, 0.9966, 0.9296], ["O", 0.603, 0.7508, 0.6502], ["O", 0.4961, 0.2889, 0.6821], ["O", 0.8328, 0.2253, 0.8158], ["O", 0.4901, 0.0354, 0.7138], ["N", 0.7714, 0.0414, 0.641], ["La", 0.6946, 0.9082, 0.8338], ["Ta", 0.5626, 0.3484, 0.7271], ["La", 0.3576, 0.3315, 0.8097], ["O", 0.7198, 0.0102, 0.7525], ["O", 0.6019, 0.2239, 0.9705], ["La", 0.1303, 0.2463, 0.5908], ["O", 0.6238, 0.9452, 0.9494], ["N", 0.2989, 0.7361, 0.4844], ["Ta", 0.1263, 0.5529, 0.7683], ["O", 0.7519, 0.7766, 0.4812], ["O", 0.4313, 0.6893, 0.7067], ["O", 0.3834, 0.3446, 0.9819], ["O", 0.1689, 0.3567, 0.4834], ["O", 0.2035, 0.9772, 0.9412], ["Ta", 0.5234, 0.5472, 0.882], ["Ta", 0.7458, 0.2279, 0.9486], ["O", 0.7376, 0.2816, 0.8988], ["Ta", 0.4015, 0.9357, 0.8321], ["O", 0.8698, 0.2085, 0.4895], ["La", 0.5022, 0.2085, 0.6153], ["O", 0.6673, 0.2319, 0.7455], ["Ta", 0.1367, 0.4571, 0.6713], ["La", 0.2449, 0.7665, 0.9247], ["O", 0.2189, 0.4546, 0.9399], ["O", 0.0483, 0.13, 0.6454], ["O", 0.6789, 0.548, 0.8813], ["O", 0.5175, 0.7714, 0.5295], ["N", 0.3326, 0.3283, 0.5994], ["O", 0.9051, 0.1533, 0.5901], ["O", 0.8133, 0.0857, 0.9517], ["La", 0.7903, 0.3172, 0.5585], ["O", 0.221, 0.5161, 0.554], ["O", 0.6095, 0.7093, 0.9618], ["Ta", 0.563, 0.8243, 0.9238], ["O", 0.9548, 0.4084, 0.4627], ["O", 0.6339, 0.6096, 0.4388], ["O", 0.7596, 0.2794, 0.6289], ["Ta", 0.954, 0.1582, 0.8431], ["O", 0.0335, 0.3876, 0.6385], ["La", 0.8568, 0.1603, 0.7495], ["O", 0.1851, 0.661, 0.8698], ["La", 0.7998, 0.8698, 0.6867], ["O", 0.116, 0.6741, 0.9733], ["O", 0.6487, 0.1006, 0.455], ["Ta", 0.3519, 0.4777, 0.5848], ["O", 0.2551, 0.6313, 0.7624], ["O", 0.1875, 0.5854, 0.6453], ["La", 0.1026, 0.802, 0.8345], ["N", 0.457, 0.4705, 0.5416], ["O", 0.1057, 0.1005, 0.8765], ["O", 0.1186, 0.5927, 0.4531], ["La", 0.3312, 0.1803, 0.7071], ["O", 0.4621, 0.6842, 0.8971], ["O", 0.3409, 0.0997, 0.6449], ["O", 0.1003, 0.1585, 0.452], ["O", 0.4168, 0.8216, 0.9584], ["O", 0.0251, 0.6496, 0.7925], ["O", 0.8713, 0.7856, 0.8286], ["Ta", 0.818, 0.6855, 0.7877], ["O", 0.668, 0.3612, 0.4924], ["O", 0.0687, 0.1436, 0.9765], ["O", 0.6954, 0.7992, 0.8901], ["N", 0.7428, 0.9801, 0.5526], ["O", 0.8398, 0.7324, 0.7367], ["O", 0.7754, 0.479, 0.6025], ["La", 0.7802, 0.9698, 0.4862], ["O", 0.463, 0.441, 0.7566], ["N", 0.8525, 0.3223, 0.9782], ["O", 0.808, 0.8392, 0.6157], ["O", 0.6663, 0.7356, 0.7949], ["La", 0.4641, 0.6468, 0.773], ["O", 0.6651, 0.4536, 0.7086], ["O", 0.998, 0.8508, 0.675], ["O", 0.4752, 0.4688, 0.4676], ["Ta", 0.8675, 0.1687, 0.6472], ["O", 0.3063, 0.1864, 0.9285], ["O", 0.5057, 0.9092, 0.8748], ["N", 0.5233, 0.0036, 0.8017], ["La", 0.8139, 0.4124, 0.8532], ["O", 0.474, 0.426, 0.9144], ["Ta", 0.0241, 0.268, 0.4919], ["Ta", 0.5146, 0.3411, 0.5112], ["La", 0.1181, 0.474, 0.8744], ["La", 0.1165, 0.9752, 0.5272], ["O", 0.1801, 0.9231, 0.6393], ["La", 0.8229, 0.4485, 0.6678], ["Ta", 0.1636, 0.0672, 0.7753], ["O", 0.3984, 0.2596, 0.4873], ["O", 0.2394, 0.2043, 0.7738], ["Ta", 0.8275, 0.624, 0.5873], ["O", 0.0618, 0.5023, 0.7188], ["O", 0.8769, 0.044, 0.8699], ["O", 0.4654, 0.2197, 0.761], ["O", 0.9935, 0.3043, 0.8634], ["N", 0.1668, 0.0345, 0.7206], ["O", 0.2901, 0.3534, 0.8736], ["O", 0.0818, 0.1628, 0.5293], ["La", 0.6469, 0.6153, 0.5069], ["O", 0.9226, 0.0421, 0.6978], ["O", 0.4, 0.7903, 0.8124], ["Ta", 0.5711, 0.0831, 0.7554], ["O", 0.8793, 0.2697, 0.6933], ["O", 0.3471, 0.1024, 0.8511], ["O", 0.9999, 0.9217, 0.5753], ["O", 0.936, 0.5415, 0.8839], ["O", 0.4299, 0.5722, 0.6243], ["O", 0.6944, 0.6919, 0.5699], ["O", 0.2421, 0.3534, 0.6861], ["O", 0.274, 0.9096, 0.8756], ["Ta", 0.3185, 0.9817, 0.6088], ["Ta", 0.455, 0.7048, 0.6546], ["N", 0.0146, 0.0891, 0.7953], ["O", 0.2396, 0.9501, 0.8015], ["Ta", 0.0736, 0.9971, 0.6768], ["O", 0.44, 0.9558, 0.4729], ["O", 0.2199, 0.0725, 0.5791], ["O", 0.9772, 0.9623, 0.4747], ["O", 0.0342, 0.8279, 0.8953], ["O", 0.3865, 0.8265, 0.6273], ["Ta", 0.8528, 0.9811, 0.5911], ["La", 0.0157, 0.5415, 0.5175], ["Ta", 0.2504, 0.0689, 0.8936], ["N", 0.8957, 0.8367, 0.9662], ["La", 0.8674, 0.711, 0.905], ["O", 0.8941, 0.6315, 0.6397], ["O", 0.5809, 0.2638, 0.5552], ["O", 0.1691, 0.4399, 0.8032], ["La", 0.299, 0.5212, 0.4897], ["O", 0.994, 0.3562, 0.5406], ["O", 0.9781, 0.6685, 0.568], ["O", 0.3022, 0.8929, 0.5512]]}, "definitions": "The barrier for holes is the channel's valence edge less the insulator's, and that for electrons is the insulator's conduction edge less the channel's. By our own rule, the glass's valence edge passes over one filled level for every 20 anions, which in oxides usually puts it 0.2 to 0.7 eV under the highest, and with nitrogen can put it further. Its conduction edge passes over up to as many empty levels that are spread over fewer than ten atoms.", "run_times": ["r²SCAN and HSE06 on the channel's crystal in our DFT code (8 atoms): 279 s on 16 vCPUs (AMD EPYC).", "melt, quench and vibrations of the glass with PET-MAD, 6 runs (93 atoms): 976 to 1,586 s each on 4 vCPUs (Intel Xeon).", "r²SCAN relaxation of the glass in our DFT code, 6 runs (93 atoms): 315 to 918 s each on 16 vCPUs (Intel Xeon).", "levels of the glass in our DFT code, once with HSE06 and twice with dielectric-dependent PBE0, 6 runs (93 atoms): 209 to 682 s each on 16 vCPUs (AMD EPYC, Intel Xeon).", "melt and quench of the insulator on the channel with PET-MAD, 10 runs (233 atoms): 762 to 1,002 s each on 16 vCPUs (AMD EPYC, Intel Xeon).", "r²SCAN relaxation of the stack in our DFT code, 10 runs (233 atoms): 373 to 874 s each on 16 vCPUs (Intel Xeon)."]}